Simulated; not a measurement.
{"formula": "KLi2Cu3As2", "space_group": "R-3m", "property": "Bader charges", "method": {"name": "r²SCAN, with Bader's analysis of the density", "program": "our DFT code", "known_error": "In our tests on over 100 crystals, our DFT code's and VASP's mean charges of an element differed by 0.01 e in the median, and by about 0.3 e at most, in perchlorates, where our DFT code's match a calculation with all the electrons."}, "notes": ["A Bader charge is not an oxidation state: in a salt it's usually smaller, and in an alloy it also counts how the atoms share the space.", "Our own script averages the atoms' charges, and gives any maximum of the density on a bond between two like atoms of a non-metal or metalloid to those atoms."], "caution": "The crystal's structure or ground state is in some doubt; see the notes after the results.", "structure": {"cell": {"a": 4.972, "c": 22.201}, "sites": [["K", "3a", 0, 0, 0], ["Li", "6c", 0, 0, 0.432], ["Cu", "9d", 0.5, 0, 0.5], ["As", "6c", 0, 0, 0.2508]], "relaxed_in": "r²SCAN", "starting_structure": "a calculated one, made by putting other elements into a structure from the Materials Project or the Crystallography Open Database and relaxing it with the learned potential PET-OMat"}, "values": {"mean_charges_e": {"K": 0.77, "Li": 0.89, "Cu": -0.11, "As": -1.11}, "mean_basin_volumes_Å3": {"K": 21.5, "Li": 4.3, "Cu": 17.1, "As": 38.5}}, "ground_state": {"method": "r²SCAN", "program": "our DFT code", "energy_above_hull_meV_per_atom": 38, "magnetic_order": "none"}, "notes_on_the_results": {"notes": ["The remaining notes are on the crystal's structure and ground state.", "In r²SCAN, a gap as narrow as this crystal's is often half the real one, or less."]}, "run_times": {"this_property": ["Our DFT code, r²SCAN single point with Bader charges (8 atoms, 256 k-points): 16 s on 4 vCPUs (Intel Xeon)."]}}